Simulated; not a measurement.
{"formula": "RbI", "space_group": "Fm-3m", "property": "the thermal expansion, the Grüneisen parameter, and the volume and bulk modulus when warm", "method": {"name": "quasi-harmonic phonons, starting from the crystal as relaxed in r²SCAN+rVV10", "program": "The DFT code; the learned potential PET-OMAD; the learned potential PET-MAD; the learned potential PET-OMat", "settings": {"functional": "PBEsol", "axes": false}, "run_in": "PBEsol", "by_quantity": ["bulk modulus: PBEsol, Reuss's bound at 300 K, on the crystal relaxed again in that", "Grüneisen parameter, linear thermal expansion: PBEsol, quasi-harmonic to first order, at 300 K, on the crystal relaxed again in that", "heat capacity: PBEsol, quasi-harmonic to first order, at constant pressure, with the electrons' part, if any, at 300 K, on the crystal relaxed again in that"], "in_general": "Phonons at a few wavevectors are calculated with the crystal pulled and pushed, after relaxing it in the chosen functional. Grüneisen's relation gives the expansion, at the volume of 0 K. Further anharmonicity and magnetic disorder are left out. For 50 simple crystals at 300 K, PBEsol and r²SCAN were typically 5–10% off measurement, and one time in ten a quarter off (Adachi, 2009; Corruccini and Gniewek, 1961; others). The DFT code gives the forces and stresses. Our own scripts take the compliance and the phonons by finite differences, and sum over the modes. Learned potentials, on structures that they relaxed, usually guide the choice of wavevectors and swelling.", "caveats": ["Learned potentials only chose its wavevectors and screened its stability.", "Here the full approximation takes each frequency as a straight line in the strain. In our test on seven cubic crystals, a fifth to a third of its rise over the first-order value came from that simplification.", "This first-order formula was chosen here over the full quasi-harmonic one because it matched measured expansions better, and this crystal may have been among those compared."]}, "caution": "Some of these results are doubtful; see the notes after them.", "structure": {"cell": {"a": 7.303}, "sites": [["Rb", "4a", 0, 0, 0], ["I", "4b", 0.5, 0.5, 0.5]], "relaxed_in": "r²SCAN+rVV10", "starting_structure": "a measured one from the Crystallography Open Database"}, "values": {"mean_linear_thermal_expansion_at_300_K_by_PBEsol_in_10⁻⁶/K": 41.3, "mean_linear_thermal_expansion_from_300_to_1000_K_by_PBEsol_in_10⁻⁶/K": null, "mean_Grüneisen_parameter_at_300_K_by_PBEsol": 1.58, "thermal_pressure_coefficient_at_300_K_by_PBEsol_in_MPa/K": 1.34, "Reuss_bulk_modulus_at_300_K_by_PBEsol_in_GPa": "9.3 (and 11.1 at 0 K without vibrations)", "heat_capacity_at_constant_pressure_at_300_K_by_PBEsol_in_J/(K·mol_of_atoms)": 26.2, "volume_at_300_K_with_vibrations_by_PBEsol_in_Å³_per_atom": "50.36 (and 48.50 without them)", "mean_linear_thermal_expansion_at_300_K_in_the_full_quasi-harmonic_approximation_by_PBEsol_in_10⁻⁶/K": null, "share_of_the_positive_part_of_the_expansion_at_300_K_that_modes_with_a_negative_Grüneisen_parameter_cancel_by_PBEsol_in_%": 6}, "notes_on_the_results": {"notes": ["Thermal expansion, quasi-harmonic to first order, in the DFT code with PBEsol, after relaxing the crystal again in that method, to 48.50 Å³ per atom. The phonons are frozen waves at 12 special wavevectors, in supercells of up to 12 atoms, with the crystal pulled and pushed by up to 0.8%. The wavevectors were chosen by the learned potentials PET-OMAD and PET-MAD, which give 49.8 and 33.3 × 10⁻⁶/K for the mean coefficient, on structures that the potentials relaxed and DFT didn't. In our tests such a set typically missed a denser one's mean coefficient by 1%, and one time in ten by 4%.", "At 300 K the mean linear coefficient is 41.3 × 10⁻⁶/K. The mean coefficient is 38.6 at 100 K, 40.8 at 200 K and 41.4 at 400 K. By 500 K its mean length has changed by over 1.7%, beyond which this first-order theory isn't trusted. At face value, and if the crystal stays solid, it gives 41.5 at 500 K, 41.6 at 700 K, 41.6 at 1000 K, 41.6 at 1300 K and an average of 41.5 from 300 to 1000 K, which isn't counted as a result. The modes and the stiffness are kept as at 0 K, so a real crystal's coefficient usually rises further when hot.", "At 300 K the coefficient is the mean Grüneisen parameter, 1.58, times the heat capacity, 0.84 J/(K cm³), over three times the bulk modulus, 10.8 GPa by Reuss's bound, all at the volume that zero-point motion gives at 0 K. The first two multiply to the thermal pressure coefficient, by which the pressure rises at fixed volume: 1.34 MPa/K. The full quasi-harmonic approximation, which lets the crystal soften as it swells, gives 61.6 × 10⁻⁶/K, which differs by over 15%, and so isn't counted as a result. In our test on alkali halides it was, in PBEsol, 30 to 60% above measurement, and in r²SCAN 10 to 25%, while the first-order value was within 10% in both. Here the full approximation takes each frequency as a straight line in the strain. In our test on seven cubic crystals, a fifth to a third of its rise over the first-order value came from that simplification.", "The lowest third of the modes, at 33 cm⁻¹ on average and with 66% of their kinetic energy on I, have a Grüneisen parameter of 0.49, and add 4.3 × 10⁻⁶/K to the mean coefficient. For the middle third (58 cm⁻¹, 55% on I) those are 2.02 and 17.5, and for the highest (77 cm⁻¹, 71% on Rb) 2.25 and 19.5. In our test, a finer set of wavevectors typically moved such a parameter by under 0.1, but by up to 0.4, and a frequency by up to 6%. Modes with a negative Grüneisen parameter cancel 6% of what the rest adds.", "Zero-point motion changes the static crystal's volume by +0.58%, and warming to 300 K by a further +3.24%, which makes 50.36 Å³ per atom. That takes the bulk modulus from the static crystal's 11.1 GPa to 9.3. The heat capacity at 300 K is 24.8 J/(K·mol of atoms) at constant volume, and 26.2 at constant pressure.", "The calculated modes' frequencies follow, in cm⁻¹ at the volume of 0 K, with each one's Grüneisen parameter under an even pressure in brackets. At q = (1/6, 1/6, 1/6), which stands for 3.7% of the zone: 2 × 20 (2.27), 26 (1.44), 2 × 71 (2.50), 97 (1.34). At L, which stands for 1.9% of the zone: 2 × 49 (2.36), 2 × 58 (2.40), 61 (1.40), 83 (1.36). At q = (1/3, 0, 0), which stands for 3.7% of the zone: 2 × 13 (−1.39), 39 (2.61), 2 × 73 (2.56), 89 (1.24). At q = (1/2, 1/6, 1/6), which stands for 11.1% of the zone: 25 (0.83), 29 (0.81), 53 (2.32), 66 (2.25), 71 (2.58), 85 (1.51). At q = (2/3, 1/3, 1/3), which stands for 14.8% of the zone: 40 (1.76), 48 (1.63), 50 (1.11), 65 (2.59), 67 (2.46), 80 (1.69). At q = (1/2, 1/2, 1/6), which stands for 11.1% of the zone: 33 (0.34), 49 (2.41), 57 (1.77), 58 (2.37), 70 (2.45), 81 (1.56). At q = (1/3, 1/3, 0), which stands for 7.4% of the zone: 19 (−1.14), 37 (2.67), 43 (1.93), 65 (2.38), 74 (2.60), 89 (1.30). At q = (5/6, 1/6, 1/6), which stands for 11.1% of the zone: 29 (0.15), 34 (0.18), 45 (−0.11), 72 (2.67), 73 (2.70), 76 (2.46). At X, which stands for 1.9% of the zone: 2 × 23 (−1.61), 42 (−0.90), 2 × 74 (2.68), 76 (2.80). At q = (2/3, 1/3, 0), which stands for 14.8% of the zone: 27 (−1.14), 42 (1.81), 52 (1.25), 67 (2.57), 74 (2.68), 76 (1.79). At q = (5/6, 1/2, 1/6), which stands for 11.1% of the zone: 38 (0.05), 39 (0.13), 54 (1.85), 64 (2.17), 73 (2.69), 76 (2.38). At q = (1, 1/3, 0), which stands for 7.4% of the zone: 30 (−1.15), 39 (−0.91), 44 (1.49), 69 (2.31), 75 (2.72), 76 (2.78). Here q is in the reciprocal axes of the conventional cell.", "In DFT the crystal is stable at the wavevectors that were calculated, near the volume that zero-point motion gives it, and hasn't been tested elsewhere. It is stable throughout the zone in the learned potentials PET-OMAD, PET-MAD and PET-OMat, on structures that the potentials relaxed and DFT didn't. Left out are defects, melting and other changes of phase, and any anharmonicity beyond the modes' shift with strain."], "on_the_method": {"caveats": ["The wavevectors were chosen by the learned potentials PET-OMAD and PET-MAD, which give 49.8 and 33.3 × 10⁻⁶/K for the mean coefficient, on structures that the potentials relaxed and DFT didn't. In our tests such a set typically missed a denser one's mean coefficient by 1%, and one time in ten by 4%.", "The full quasi-harmonic approximation, which lets the crystal soften as it swells and here, as a simplification, takes each frequency as a straight line in the strain, gives 61.6 × 10⁻⁶/K, which differs by over 15%, and so isn't counted as a result. In our test on alkali halides it was, in PBEsol, 30 to 60% above measurement, and in r²SCAN 10 to 25%, while the first-order value was within 10% in both.", "For the middle third (58 cm⁻¹, 55% on I) those are 2.02 and 17.5, and for the highest (77 cm⁻¹, 71% on Rb) 2.25 and 19.5. In our test, a finer set of wavevectors typically moved such a parameter by under 0.1, but by up to 0.4, and a frequency by up to 6%."]}}, "run_times": {"this_calculation": ["PBEsol single point, 45 runs: from 1 s (2 atoms, 6×6×6 k-mesh) to 61 s (12 atoms, 25 k-points) on 4 vCPUs (Intel Xeon), summing to 13 min.", "PBEsol relaxation, 2 runs (2 atoms): 2 s (7×7×7 k-mesh, 2 steps) and 5 s (5×5×5 k-mesh, 4 steps) on 4 vCPUs (Intel Xeon).", "The learned potential PET-OMAD, relaxation, and quasi-harmonic phonons in supercells (2-atom unit cell): 17 s on 4 vCPUs (AMD EPYC).", "The learned potential PET-MAD, relaxation, and quasi-harmonic phonons in supercells (2-atom unit cell): 18 s on 4 vCPUs (AMD EPYC).", "The learned potential PET-OMat, relaxation, and quasi-harmonic phonons in supercells (2-atom unit cell): 16 s on 4 vCPUs (AMD EPYC).", "Together these used 56 vCPU-minutes."]}}